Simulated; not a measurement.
{"formula": "C16H15NO3S2", "space_group": "P-1", "property": "Bader charges", "method": {"name": "r²SCAN+rVV10, with Bader's analysis of the density", "program": "our DFT code", "known_error": "In our tests on over 100 crystals, our DFT code's and VASP's mean charges of an element differed by 0.01 e in the median, and by about 0.3 e at most, in perchlorates, where our DFT code's match a calculation with all the electrons."}, "notes": ["Sites are numbered by element in the order of the structure's list, and are given only where an element's atoms differ by 0.05 e or more.", "A Bader charge is not an oxidation state: in a salt it's usually smaller, and in an alloy it also counts how the atoms share the space.", "Our own script averages the atoms' charges, and gives any maximum of the density on a bond between two like atoms of a non-metal or metalloid to those atoms.", "The remaining notes are on the crystal's structure and ground state.", "In a crystal of molecules, the gap in r²SCAN+rVV10 was typically 35 to 45% narrower than by G₀W₀ in our tests."], "structure": {"cell": {"a": 8.601, "b": 9.143, "c": 11.012, "alpha": 105.73, "beta": 92.1, "gamma": 111.53}, "sites": [["C", "2i", 0.0003, 0.1429, 0.1367], ["C", "2i", 0.077, 0.3285, 0.5622], ["C", "2i", 0.0824, 0.3418, 0.6922], ["C", "2i", 0.0838, 0.7071, 0.5193], ["C", "2i", 0.154, 0.9687, 0.852], ["C", "2i", 0.1641, 0.1563, 0.1818], ["C", "2i", 0.2247, 0.3454, 0.5083], ["C", "2i", 0.2303, 0.3688, 0.766], ["C", "2i", 0.2428, 0.8203, 0.9587], ["C", "2i", 0.292, 0.9473, 0.9064], ["C", "2i", 0.3254, 0.2574, 0.1756], ["C", "2i", 0.3409, 0.0897, 0.2846], ["C", "2i", 0.3729, 0.37, 0.5802], ["C", "2i", 0.3746, 0.3807, 0.7087], ["C", "2i", 0.3797, -0.0052, 0.3613], ["C", "2i", 0.439, 0.2148, 0.2423], ["H", "2i", 0.0302, 0.6673, 0.2639], ["H", "2i", 0.0587, 0.6507, 0.5959], ["H", "2i", 0.1484, 0.8405, 0.5656], ["H", "2i", 0.165, 0.0624, 0.8064], ["H", "2i", 0.1698, 0.665, 0.4632], ["H", "2i", 0.2237, 0.3407, 0.4088], ["H", "2i", 0.2329, 0.3802, 0.8669], ["H", "2i", 0.3196, 0.7756, 0.0062], ["H", "2i", 0.323, 0.8621, 0.3128], ["H", "2i", 0.3328, 0.0176, 0.4528], ["H", "2i", 0.4288, 0.361, 0.0362], ["H", "2i", 0.4227, 0.0219, 0.9059], ["H", "2i", 0.4247, 0.7314, 0.7442], ["H", "2i", 0.4867, 0.3813, 0.5378], ["H", "2i", 0.4837, 0.967, 0.6197], ["O", "2i", 0.1734, 0.0529, 0.2481], ["O", "2i", 0.313, 0.5892, 0.2827], ["O", "2i", 0.4665, 0.6643, 0.1068], ["N", "2i", 0.3635, 0.3777, 0.1113], ["S", "2i", 0.0274, 0.7259, 0.9417], ["S", "2i", 0.433, 0.5728, 0.1983]], "relaxed_in": "r²SCAN+rVV10", "starting_structure": "a measured one from the Crystallography Open Database"}, "values": {"mean_charges_e": {"C": 0.03, "H": 0.1, "O": -1.31, "N": -1.45, "S": 1.71}, "charges_of_unlike_sites_e": {"C1": -0.19, "C2": 0.0, "C3": -0.02, "C4": -0.02, "C5": 0.0, "C6": 0.49, "C7": -0.03, "C8": -0.03, "C9": -0.3, "C10": 0.0, "C11": 0.44, "C12": 0.42, "C13": -0.02, "C14": -0.22, "C15": 0.01, "C16": -0.01, "H1": 0.07, "H2": 0.04, "H3": 0.03, "H4": 0.08, "H5": 0.05, "H6": 0.08, "H7": 0.08, "H8": 0.12, "H9": 0.07, "H10": 0.03, "H11": 0.5, "H12": 0.08, "H13": 0.1, "H14": 0.09, "H15": 0.04, "O1": -1.14, "O2": -1.39, "O3": -1.4, "S1": 0.28, "S2": 3.13}, "mean_basin_volumes_Å3": {"C": 10.8, "H": 6.5, "O": 17.0, "N": 13.6, "S": 16.5}}, "ground_state": {"method": "r²SCAN+rVV10", "program": "our DFT code", "energy_above_hull_meV_per_atom": 228, "magnetic_order": "none"}, "notes_on_the_results": {"notes": ["The basins leave out 4% of the cell, where the density is under 0.001 electrons per bohr³.", "The remaining notes are on the crystal's structure and ground state.", "Its volume ends 7% smaller than in the measured structure from which it began. The calculation leaves out thermal and zero-point expansion."]}, "run_times": {"this_property": ["Our DFT code, r²SCAN+rVV10 single point with Bader charges (74 atoms, 60 k-points): 68 s on 16 vCPUs (Intel Xeon)."]}}